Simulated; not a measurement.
{"formula": "Lu(SeO3)F", "space_group": "P2_1/m", "property": "dielectric response", "method": {"name": "r²SCAN perturbation theory, at 0 K", "program": "dft", "known_error": "In our tests against measurements, in r²SCAN, electronic permittivities of main-group and closed-shell compounds were typically 4% too high (65 crystals), and static ones under 20 were 4% off (85, mostly measured at room temperature)."}, "notes": ["The indices and the reflectance, at normal incidence, hold well below the gap and above the vibrations, and the polarisability is by Clausius and Mossotti's relation. A single permittivity is a mean over directions, and the single index and the reflectance follow from the mean electronic permittivity. The principal indices are listed lowest first, and the birefringence is their spread.", "Tensors have x along a and y in the plane of a and b, and a Born tensor is that of the atom at its site's listed position, with a row for each direction of the field. An element's sites are numbered in the structure's order.", "The listed frequencies are harmonic, at Γ and transverse, with each degenerate set given once. Stability away from Γ wasn't calculated.", "The remaining notes are on the crystal's structure and ground state.", "The gap in r²SCAN is typically 20 to 30% too narrow, by our tests."], "structure": {"cell": {"a": 4.304, "b": 6.89, "c": 6.485, "beta": 95.08}, "sites": [["Lu", "2e", 0.0382, 0.25, 0.129], ["Se", "2e", 0.8181, 0.25, 0.6472], ["O", "2e", 0.0809, 0.25, 0.4732], ["O", "4f", 0.0499, 0.5725, 0.1796], ["F", "2e", 0.5372, 0.25, 0.1368]], "relaxed_in": "r²SCAN", "starting_structure": "a calculated one from the Materials Project"}, "values": {"static_permittivity": 7.72, "electronic_permittivity": 2.9, "ionic_permittivity": 4.82, "refractive_index": 1.7, "principal_refractive_indices": [1.571, 1.729, 1.8], "birefringence": 0.229, "reflectance_below_the_gap": 0.068, "electronic_polarisability_Å3_per_formula_unit": 8.86, "static_permittivity_tensor": [[4.96, 0, -0.48], [0, 8.14, 0], [-0.48, 0, 10.1]], "electronic_permittivity_tensor": [[2.48, 0, -0.1], [0, 2.99, 0], [-0.1, 0, 3.23]], "born_charges_e": [{"site": "Lu", "mean": 3.99, "tensor": [[3.46, 0, -0.22], [0, 4.09, 0], [0.09, 0, 4.4]]}, {"site": "Se", "mean": 2.56, "tensor": [[1.72, 0, -0.31], [0, 2.65, 0], [-0.62, 0, 3.31]]}, {"site": "O1", "mean": -1.63, "tensor": [[-1.29, 0, 0.45], [0, -0.85, 0], [1.24, 0, -2.75]]}, {"site": "O2", "mean": -1.78, "tensor": [[-0.75, -0.03, 0.03], [-0.41, -2.56, -0.8], [-0.37, -0.38, -2.04]]}, {"site": "F", "mean": -1.36, "tensor": [[-2.4, 0, 0.03], [0, -0.77, 0], [0.02, 0, -0.89]]}], "infrared_active_frequencies_cm-1": [100, 108, 128, 139, 174, 189, 230, 290, 327, 409, 445, 500, 660, 798, 859], "permittivity_that_each_adds": [0.43, 0.1, 0.59, 0.32, 0.81, 0.31, 0.88, 0.0, 0.12, 0.44, 0.01, 0.26, 0.36, 0.15, 0.05], "other_optical_frequencies_cm-1": [47, 72, 82, 94, 103, 132, 152, 181, 181, 263, 266, 393, 412, 432, 509, 726, 794, 870], "highest_polar_longitudinal_frequency_cm-1": 907}, "ground_state": {"method": "r²SCAN", "program": "dft", "energy_above_hull_meV_per_atom": 2, "magnetic_order": "none"}, "notes_on_the_results": {"notes": ["Of the 4.82 that the ions add to the mean permittivity, 0.88 comes from the vibration at 230 cm⁻¹ (kinetic energy 62% O, 26% Lu and 11% Se), 0.81 from that at 174 cm⁻¹ (48% O, 33% Lu and 17% Se) and 0.59 from that at 128 cm⁻¹ (62% F, 16% Se, 12% Lu and 10% O). The lowest vibration that adds 0.1 or more is at 100 cm⁻¹ (40% Se, 24% Lu, 21% O and 15% F), and adds 0.43. The polar vibrations' mean frequency, weighted by what each adds and taken over inverse squares, is 172 cm⁻¹.", "The lowest optical vibration's kinetic energy is 40% Lu, 38% Se and 19% O, and the highest one's 92% O.", "The structure's symmetry forbids piezoelectricity."]}, "run_times": {"this_property": ["r²SCAN DFPT Γ-point phonons, permittivity and Born charges with their ground state (12 atoms, 48 k-points, further k-points of its own for the field's response): 30 s on 16 vCPUs (AMD EPYC)."]}}